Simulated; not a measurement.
{"material": "amorphous SiO₂/largely crystalline HfO₂ with an oxide layer of 75% Ge and 25% Ta", "family": "dipole layers between amorphous silica and largely crystalline hafnia", "design": {"dopant": "Ta", "codopant": "Ge", "share": 75}, "added_cations_1e14_per_cm2": {"Ge": 5.44, "Ta": 1.81}, "method": "Learned potentials made this structure. NEP89 quenched the two films, and PET-MAD relaxed them, and then, with every mass set to 25 u, melted the middle of the stack at 5000 K, held it at 3200 K for 4.5 ps, cooled it to 1400 K in 9 ps and then to 100 K, and relaxed it. r²SCAN at 500 eV (PAW, Γ point, dipole correction) then relaxed it for up to 12 steps, towards 0.12 eV/Å. Atoms tagged 0 stayed where the potentials put them, and those tagged 2 moved as one body. The undoped stacks' and crystalline oxides' values were calculated beforehand in the DFT code, with the same PAW files. A threshold shift is the vacuum step of a blank, which is the same stack with a layer of HfO₂, less this stack's.", "check_against_measurements": "This method missed its check: for six elements, differences between mean shifts were 0.32 V off, where 0.25 was allowed and predicting no change gives 0.44. That supports a large change's direction, and not its size. The other quantities are unchecked. No measured shift was compared for Ge.", "limits": "There is no silicon channel, gate metal or fixed charge, and the layer was put at the interface by hand. The potentials have no explicit long-range electrostatics. PET-MAD's energies favour large dipoles more than r²SCAN's do, so it probably exaggerates differences between layers. The slab's free faces can set its gap. The melt's height is fixed by an assumed volume for each oxide, which the added thickness mostly repeats.", "note": "This is one small glass. Its step scatters from glass to glass by 0.6 to 1.2 V, depending on the layer, so only the mean of many is a prediction. A state's shares are as the DFT code divides it among the atoms, and another division would give other shares.", "zero_of_the_shifts": "The blank only adds HfO₂ to HfO₂, which should shift nothing, yet its vacuum step lies 0.26 ± 0.05 V from that of the stack with no layer, for an unknown cause. So the zero of these shifts is unsure by about that much, and those from the blank were mostly more negative than the measured ones. This layer's mean shift is negative from the blank and positive from the stack with no layer, so the calculation doesn't show which way it moves a threshold.", "threshold_shift_of_all_cells_V": {"mean": -0.209, "standard_error": 0.072, "cells": 126, "mean_from_the_stack_with_no_layer": 0.06}, "r2SCAN": {"vacuum_step_hafnia_less_silica_eV": -1.74, "slab_gap_eV": 3.79, "highest_filled_state_shares": {"Si": 0.01, "O": 0.94, "Hf": 0.03, "Ge": 0.0, "Ta": 0.02}, "lowest_empty_state_shares": {"Si": 0.0, "O": 0.38, "Hf": 0.24, "Ge": 0.02, "Ta": 0.35}, "threshold_shift_V": 0.232, "largest_force_left_eV_per_angstrom": 0.133, "dopants": {"Ge": {"effective_coordination_number": 4.04, "oxygen_bond_angstrom": 1.763, "share_of_its_oxygens_on_Si": 0.22, "share_of_its_oxygens_on_Hf": 0.74}, "Ta": {"effective_coordination_number": 4.93, "oxygen_bond_angstrom": 1.943, "share_of_its_oxygens_on_Si": 0.27, "share_of_its_oxygens_on_Hf": 0.73}}, "Si_O_Si_bridges": 43, "oxygens_on_one_Si": 10, "O_O_bonds": 0}, "structure_from_the_learned_potentials": {"cell_angstrom": [10.5, 10.5, 30.0], "elements": "Si O O O O O O Si O Si O O Si O Si Si O O O O O O O Si O Si Si Si O Si O O Si O Si O O O Si Si O O O O O O Si Si O O O O O O Si Si O O O O O Si Si O O O O Si O Si O Si O Hf Hf O Hf Hf Hf O O Hf Hf O O Hf Hf O Hf O O O O O O O Hf O Hf Hf O O O Hf O O O O O O Hf O O Hf O O O Hf O O O Hf O O O Hf O Hf O O O O O O O Hf Hf O Hf Hf O O O O O O O Ge O O O O O Ge Ta Ge Ge O O O Ge O O O O O Ge O Ta", "tags": "0001010101010001011001101010100111000001011010011110001100101100101111101222212122212212112121222111122122112211111112222221122111212121122121111111111111111111111111111", "positions_angstrom": [[4.192, 7.309, 6.472], [10.113, 2.678, 7.148], [5.676, 0.878, 5.35], [4.499, 6.159, 10.186], [7.445, 2.252, 6.856], [6.403, 6.593, 12.07], [2.158, 2.069, 6.627], [6.739, 0.317, 12.55], [2.629, 6.923, 6.245], [1.399, 1.247, 12.554], [1.363, 6.406, 8.573], [2.309, 7.454, 10.772], [7.486, 5.762, 8.807], [6.693, 7.176, 8.694], [5.198, 10.013, 6.169], [8.362, 0.331, 10.004], [8.448, 8.192, 6.606], [7.647, 5.268, 10.295], [8.058, 8.132, 11.026], [10.499, 6.681, 6.205], [5.989, 3.708, 5.482], [1.804, 2.757, 13.017], [10.497, 8.244, 9.791], [3.377, 1.341, 7.422], [10.166, 7.902, 12.345], [1.363, 6.176, 6.945], [2.859, 9.922, 14.418], [5.959, 2.256, 6.233], [6.383, 9.243, 12.722], [1.162, 3.162, 7.308], [6.44, 9.789, 7.191], [8.824, 5.483, 12.564], [0.978, 6.98, 9.979], [9.518, 10.296, 11.04], [8.837, 1.728, 7.453], [5.156, 6.067, 6.113], [8.263, 9.516, 9.009], [6.666, 4.734, 7.853], [5.213, 7.354, 9.31], [10.205, 6.231, 12.322], [4.788, 8.552, 5.566], [3.352, 2.822, 10.908], [5.453, 8.503, 10.436], [4.737, 2.256, 7.333], [7.098, 0.597, 10.977], [1.644, 3.34, 8.864], [6.424, 5.077, 6.258], [6.553, 8.111, 11.584], [10.394, 7.703, 17.148], [4.115, 3.73, 13.463], [0.105, 0.796, 13.358], [8.926, 6.031, 8.123], [8.643, 1.626, 9.061], [3.774, 10.405, 6.839], [2.99, 3.604, 12.303], [7.339, 5.242, 11.944], [4.245, 7.67, 8.07], [7.83, 5.786, 5.758], [5.629, 1.385, 13.005], [1.404, 4.589, 6.622], [0.723, 5.911, 13.515], [9.564, 8.675, 11.04], [8.938, 6.659, 6.613], [8.978, 0.225, 6.841], [2.517, 0.117, 12.995], [2.813, 1.052, 8.92], [0.226, 5.835, 10.843], [2.229, 2.186, 9.911], [1.228, 1.389, 10.934], [3.424, 6.456, 11.381], [6.784, 3.684, 11.945], [8.029, 9.513, 7.398], [9.572, 4.667, 18.949], [9.512, 1.684, 24.223], [4.264, 9.518, 23.122], [0.766, 8.079, 24.646], [6.013, 1.683, 24.224], [2.272, 6.028, 20.584], [9.512, 6.934, 24.222], [4.223, 9.839, 21.086], [2.514, 8.401, 22.83], [7.762, 9.521, 23.125], [2.514, 6.931, 24.219], [4.595, 1.753, 20.159], [0.76, 5.638, 24.589], [0.763, 4.267, 23.12], [9.265, 5.883, 20.546], [7.758, 5.64, 24.595], [2.718, 0.581, 20.559], [9.903, 2.059, 19.797], [7.764, 2.833, 24.649], [7.558, 1.26, 19.75], [6.014, 3.153, 22.834], [0.754, 2.699, 17.206], [7.764, 8.082, 24.65], [4.262, 8.079, 24.648], [7.762, 4.27, 23.123], [0.809, 4.519, 21.002], [0.848, 8.538, 18.745], [5.995, 0.096, 20.436], [7.739, 9.731, 21.074], [2.513, 3.151, 22.828], [4.261, 2.83, 24.648], [3.348, 5.68, 17.213], [7.758, 0.391, 24.598], [9.501, 0.432, 22.638], [1.755, 5.558, 16.073], [9.08, 6.523, 15.346], [0.766, 2.829, 24.647], [2.509, 0.427, 22.637], [0.703, 6.856, 15.194], [2.734, 7.945, 20.033], [2.13, 8.345, 14.583], [7.76, 4.705, 15.586], [7.062, 5.773, 17.112], [3.995, 7.152, 12.726], [5.557, 9.106, 18.985], [0.764, 9.517, 23.121], [9.512, 8.405, 22.834], [6.008, 0.43, 22.638], [0.76, 0.388, 24.591], [4.263, 4.268, 23.121], [2.51, 5.676, 22.636], [6.179, 3.794, 19.16], [9.475, 9.463, 19.205], [6.013, 6.931, 24.222], [6.007, 5.68, 22.636], [6.678, 7.235, 18.308], [0.756, 10.261, 17.695], [0.412, 7.076, 20.224], [4.264, 0.388, 24.593], [7.502, 8.574, 17.033], [6.014, 8.404, 22.834], [3.145, 10.225, 18.711], [9.501, 5.68, 22.637], [8.013, 3.209, 19.281], [2.055, 1.026, 17.41], [9.513, 3.155, 22.834], [2.513, 1.682, 24.221], [0.768, 3.593, 19.151], [4.263, 5.637, 24.592], [0.822, 10.18, 20.796], [7.826, 6.964, 19.834], [8.07, 4.28, 21.023], [2.119, 2.06, 19.336], [2.698, 5.093, 11.812], [4.669, 6.772, 18.5], [9.711, 2.655, 16.288], [2.604, 7.884, 17.539], [4.341, 6.455, 15.579], [2.592, 0.465, 15.602], [4.361, 9.276, 14.538], [3.834, 4.511, 20.732], [4.532, 3.455, 19.466], [9.33, 0.278, 20.418], [3.861, 8.457, 18.736], [3.901, 7.578, 14.382], [6.596, 2.991, 15.286], [3.848, 3.785, 17.857], [8.345, 3.133, 17.278], [9.388, 0.193, 14.403], [7.943, 0.604, 13.596], [6.756, 5.038, 13.91], [9.601, 9.015, 14.886], [9.524, 0.97, 15.937], [1.956, 5.262, 18.779], [8.888, 8.057, 16.213], [9.534, 3.833, 15.062], [5.913, 3.218, 13.587]]}, "structure_after_r2SCAN": {"cell_angstrom": [10.5, 10.5, 30.0], "elements": "Si O O O O O O Si O Si O O Si O Si Si O O O O O O O Si O Si Si Si O Si O O Si O Si O O O Si Si O O O O O O Si Si O O O O O O Si Si O O O O O Si Si O O O O Si O Si O Si O Hf Hf O Hf Hf Hf O O Hf Hf O O Hf Hf O Hf O O O O O O O Hf O Hf Hf O O O Hf O O O O O O Hf O O Hf O O O Hf O O O Hf O O O Hf O Hf O O O O O O O Hf Hf O Hf Hf O O O O O O O Ge O O O O O Ge Ta Ge Ge O O O Ge O O O O O Ge O Ta", "tags": "0001010101010001011001101010100111000001011010011110001100101100101111101222212122212212112121222111122122112211111112222221122111212121122121111111111111111111111111111", "positions_angstrom": [[4.192, 7.309, 6.472], [10.113, 2.678, 7.148], [5.676, 0.878, 5.35], [4.526, 6.193, 10.248], [7.445, 2.252, 6.856], [6.431, 6.665, 12.108], [2.158, 2.069, 6.627], [6.725, 0.429, 12.574], [2.629, 6.923, 6.245], [1.422, 1.355, 12.616], [1.363, 6.406, 8.573], [2.338, 7.504, 10.75], [7.486, 5.762, 8.807], [6.693, 7.176, 8.694], [5.198, 10.013, 6.169], [8.351, 0.344, 10.003], [8.448, 8.192, 6.606], [7.712, 5.258, 10.284], [8.064, 8.235, 11.123], [10.499, 6.681, 6.205], [5.989, 3.708, 5.482], [1.774, 2.891, 13.018], [10.477, 8.239, 9.816], [3.377, 1.341, 7.422], [10.227, 8.059, 12.395], [1.363, 6.176, 6.945], [2.86, 10.106, 14.608], [5.959, 2.256, 6.233], [6.249, 9.369, 12.704], [1.162, 3.162, 7.308], [6.44, 9.789, 7.191], [8.824, 5.731, 12.666], [0.996, 7.002, 9.989], [9.551, 10.369, 11.007], [8.837, 1.728, 7.453], [5.156, 6.067, 6.113], [8.263, 9.516, 9.009], [6.666, 4.734, 7.853], [5.213, 7.354, 9.31], [10.263, 6.397, 12.434], [4.788, 8.552, 5.566], [3.35, 2.912, 10.921], [5.466, 8.525, 10.414], [4.737, 2.256, 7.333], [7.105, 0.648, 10.988], [1.644, 3.34, 8.864], [6.424, 5.077, 6.258], [6.53, 8.212, 11.617], [10.296, 8.006, 17.388], [4.115, 3.744, 13.527], [0.113, 0.912, 13.406], [8.926, 6.031, 8.123], [8.643, 1.626, 9.061], [3.774, 10.405, 6.839], [3.021, 3.677, 12.342], [7.455, 5.416, 11.878], [4.245, 7.67, 8.07], [7.83, 5.786, 5.758], [5.746, 1.59, 13.075], [1.404, 4.589, 6.622], [0.709, 6.107, 13.69], [9.587, 8.756, 11.067], [8.938, 6.659, 6.613], [8.978, 0.225, 6.841], [2.558, 0.304, 13.177], [2.813, 1.052, 8.92], [0.276, 5.917, 10.97], [2.256, 2.204, 9.926], [1.297, 1.402, 10.988], [3.446, 6.549, 11.438], [6.946, 3.929, 12.25], [8.029, 9.513, 7.398], [9.469, 5.001, 19.145], [9.372, 2.057, 24.448], [4.124, 9.89, 23.347], [0.626, 8.451, 24.871], [5.873, 2.055, 24.448], [2.178, 6.296, 20.797], [9.372, 7.306, 24.447], [4.099, 10.228, 21.318], [2.374, 8.774, 23.054], [7.622, 9.893, 23.35], [2.374, 7.303, 24.444], [4.439, 2.043, 20.289], [0.62, 6.011, 24.814], [0.623, 4.64, 23.345], [9.212, 6.221, 20.744], [7.618, 6.013, 24.82], [2.571, 0.911, 20.783], [9.782, 2.391, 20.042], [7.624, 3.205, 24.874], [7.431, 1.628, 20.034], [5.874, 3.526, 23.059], [0.631, 2.943, 17.369], [7.624, 8.454, 24.875], [4.122, 8.452, 24.873], [7.622, 4.643, 23.348], [0.651, 4.826, 21.209], [0.742, 8.933, 18.916], [5.867, 0.438, 20.644], [7.604, 10.07, 21.291], [2.373, 3.523, 23.053], [4.121, 3.202, 24.873], [3.218, 5.973, 17.392], [7.618, 0.764, 24.823], [9.361, 0.804, 22.863], [1.57, 5.848, 16.334], [8.973, 6.779, 15.575], [0.626, 3.202, 24.872], [2.369, 0.799, 22.862], [0.576, 7.101, 15.343], [2.912, 8.092, 20.434], [2.086, 8.544, 14.72], [7.648, 4.95, 15.872], [7.033, 6.024, 17.434], [3.977, 7.322, 12.774], [5.408, 9.449, 19.197], [0.624, 9.89, 23.346], [9.372, 8.778, 23.059], [5.868, 0.803, 22.863], [0.62, 0.761, 24.815], [4.123, 4.641, 23.346], [2.37, 6.049, 22.861], [6.065, 4.099, 19.399], [9.37, 9.86, 19.394], [5.873, 7.303, 24.447], [5.867, 6.052, 22.861], [6.617, 7.554, 18.518], [0.563, 10.577, 17.734], [0.371, 7.424, 20.377], [4.124, 0.76, 24.818], [7.411, 8.855, 17.189], [5.874, 8.776, 23.059], [2.762, 10.342, 19.014], [9.361, 6.053, 22.862], [7.904, 3.558, 19.512], [1.923, 1.285, 17.573], [9.373, 3.527, 23.059], [2.373, 2.054, 24.446], [0.644, 3.896, 19.319], [4.123, 6.01, 24.817], [0.678, 10.504, 21.062], [7.789, 7.333, 20.04], [7.965, 4.651, 21.236], [1.985, 2.338, 19.492], [2.742, 5.194, 11.917], [4.627, 7.064, 18.592], [9.596, 2.906, 16.431], [2.464, 8.089, 17.857], [4.148, 6.643, 15.692], [2.6, 0.62, 15.825], [4.344, 9.414, 14.674], [3.728, 4.783, 20.955], [4.411, 3.76, 19.651], [9.193, 0.625, 20.654], [3.767, 8.668, 19.011], [3.824, 7.741, 14.438], [6.741, 3.047, 15.428], [3.784, 4.093, 18.025], [8.289, 3.357, 17.515], [9.401, 0.363, 14.478], [7.984, 0.532, 13.573], [6.432, 5.268, 14.387], [9.645, 9.223, 15.092], [9.408, 1.257, 15.95], [1.885, 5.489, 19.0], [8.828, 8.335, 16.421], [9.448, 4.154, 15.272], [5.962, 3.431, 13.802]]}, "run_times": ["melt and quench of 2 cells with the learned potential PET-MAD, 64 runs (169 atoms): 2,138 to 6,758 s each on 4 vCPUs (AMD EPYC, Intel Xeon).", "r²SCAN relaxation, 127 runs (169 atoms): 109 to 902 s each on 16 vCPUs (AMD EPYC, Intel Xeon).", "HSE06 single point, 4 runs (169 atoms): 449 to 876 s each on 16 vCPUs (AMD EPYC, Intel Xeon)."]}